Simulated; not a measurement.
{"formula": "GdRh4Cd", "space_group": "F-43m", "property": "Bader charges", "method": {"name": "r²SCAN, with Bader's analysis of the density", "program": "our DFT code", "known_error": "In our tests on over 100 crystals, our DFT code's and VASP's mean charges of an element differed by 0.01 e in the median, and by about 0.3 e at most, in perchlorates, where our DFT code's match a calculation with all the electrons."}, "notes": ["A Bader charge is not an oxidation state: in a salt it's usually smaller, and in an alloy it also counts how the atoms share the space.", "Our own script averages the atoms' charges, and gives any maximum of the density on a bond between two like atoms of a non-metal or metalloid to those atoms.", "The remaining notes are on the crystal's structure and ground state.", "r²SCAN can choose the wrong magnetic order in a metal."], "caution": "Some of these results are doubtful; see the notes after them.", "values": {"mean_charges_e": null}, "structure": {"cell": {"a": 7.421}, "sites": [["Gd", "4a", 0, 0, 0], ["Rh", "16e", 0.6244, 0.6244, 0.6244], ["Cd", "4c", 0.25, 0.25, 0.25]], "relaxed_in": "r²SCAN", "starting_structure": "a calculated one from the Open Quantum Materials Database"}, "ground_state": {"method": "r²SCAN", "program": "our DFT code", "energy_above_hull_meV_per_atom": 1, "magnetic_order": "ferromagnetic"}, "notes_on_the_results": {"notes": ["A run for this analysis departs from the ground state's: a moment differs by 14.15 μB. So one of the two isn't converged, or they are in different states. For that reason its figures, which follow, don't count as the crystal's values.", "Bader charges, in e, as each element's mean: Gd +1.60, Rh −0.50 and Cd +0.39.", "The atoms' regions have mean volumes, in Å³, of: Gd 15.8, Rh 17.3 and Cd 17.1."]}, "run_times": {"this_property": ["Our DFT code, r²SCAN single point with Bader charges (6 atoms, 1,024 k-points, spin-polarised): 3.5 min on 4 vCPUs (Intel Xeon)."]}}